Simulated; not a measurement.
{"formula": "Rb3Y3NpS8", "space_group": "R-3m", "property": "Mössbauer parameters", "of": {"nucleus": "237Np"}, "method": {"name": "r²SCAN+rVV10", "program": "dft", "known_error": "In our tests its isomer shifts missed 6 measured ones by 6 mm/s on average, of a range of 92."}, "notes": ["The parameters are for atoms at rest. They are calculated with harder PAW data than usual. Velocities are for the γ ray of 59.54 keV. The coupling is eQVzz, for the ground level's tabulated quadrupole moment Q of +3886 mb (Stone, IAEA, INDC(NDS)-0833, 2021).", "The isomer shift is against NpAl₂, from the density at the nucleus by a straight line that is fitted to the measured shifts of 6 sites. So few sites, of which only one is in a metal, make the known error itself unsure. The one of Np(VI) was missed by 16 mm/s when it was left out of the fit. We haven't compared this nucleus's calculated couplings with measured ones.", "Spin–orbit coupling is left out, which can move the gradients at and beside Np. In our tests it moved some heavy elements' by next to nothing, and Bi's in Bi₂Se₃ by over half.", "The gradients are those of the magnetic state, whose order, uneven filling of the orbitals or slight distortion can give a site a gradient or an asymmetry that the structure's symmetry forbids.", "The remaining notes are on the crystal's structure and ground state.", "A partly filled 5f shell has several states in r²SCAN, and a calculation can end in one that is up to 0.1 eV per atom above the lowest, with another gap and another ranking of the magnetic orders.", "The ground state's moments on neptunium are the spins alone, without the orbital moments that spin–orbit coupling brings. The real moments on neptunium, and their order, may be quite different, or they may vanish.", "r²SCAN puts the filled 5f levels of neptunium too high and the empty ones too low, so the real gap may be much wider than r²SCAN's.", "r²SCAN+rVV10 can choose the wrong magnetic order, or give one to a crystal that really has none."], "values": {"sites": {"Np": {"isomer_shift_mm_per_s": -4, "quadrupole_coupling_mm_per_s": null}}}, "structure": {"cell": {"a": 8.034, "c": 23.134}, "sites": [["Rb", "9d", 0.5, 0, 0.5], ["Y", "9e", 0.5, 0, 0], ["Np", "3a", 0, 0, 0], ["S", "6c", 0, 0, 0.2694], ["S", "18h", 0.1642, 0.8358, 0.0631]], "relaxed_in": "r²SCAN+rVV10", "starting_structure": "a calculated one from the Alexandria database"}, "ground_state": {"method": "r²SCAN+rVV10", "program": "dft", "energy_above_hull_meV_per_atom": null, "magnetic_order": "antiferromagnetic"}, "notes_on_the_results": {"notes": ["At Np the calculation gives a quadrupole coupling eQVzz of +30.03 mm/s, from Vzz = +15.3 along c and η = 0.00, with Vzz in 10²¹ V/m².", "No quadrupole coupling is given as a value, since the f shell may be partly filled, and this calculation can't be relied on for which of its orbitals are filled.", "No hyperfine field is given, since at Np it usually comes mostly from the 5f electrons' orbital moment, which needs spin–orbit coupling.", "The remaining notes are on the crystal's structure and ground state.", "The spins lie 8.0 Å or more apart and hardly couple, so they would be paramagnetic at all but the lowest temperatures.", "The gap can differ in other magnetic orders that lie close in energy.", "The f electrons can settle in several states here, and a plain start needn't reach the lowest. So after a first relaxation and search of the magnetic orders, the DFT code searched for it, on coarse settings and with no symmetry imposed. The r²SCAN+rVV10 structure and order were then found again, starting from that search's orbitals, which have less symmetry than the structure that is given, as the final ones may. A lower state may still exist, as in a larger cell. The crystal isn't compared with competing phases, since their orbitals weren't searched in that way. The ground state wasn't run with spin–orbit coupling."]}, "run_times": {"this_property": ["r²SCAN+rVV10 single point with electric field gradients (30 atoms, 64 k-points, spin-polarised, 800 eV cutoff): 17 min on 32 vCPUs (Intel Xeon)."]}}